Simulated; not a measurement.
{"formula": "CuAgZn", "space_group": "P4/nmm", "property": "electric field gradients and quadrupole couplings", "method": {"name": "r²SCAN", "program": "dft", "known_error": "In our tests on 74 crystals, 83 quadrupole couplings of various elements lay typically 10% from the measured ones, and within 25% four times in five, though small ones can be far off."}, "notes": ["The gradients are for atoms at rest. Vzz is the tensor's principal value of largest size. A coupling is the size of eQVzz/h, for the isotope's tabulated quadrupole moment Q (Stone, IAEA, INDC(NDS)-0833, 2021)."], "caution": "Some of these results are doubtful; see the notes after them.", "values": {"sites": {"Cu": {"Vzz_1e21_V_per_m2": 0.9, "asymmetry": 0.0, "Vzz_axis": "along c (towards a neighbouring Zn)", "isotope": "63Cu", "quadrupole_coupling_size_MHz": 4.76, "highest_NQR_line_MHz": 2.38}, "Ag": {"Vzz_1e21_V_per_m2": null}, "Zn": {"Vzz_1e21_V_per_m2": -0.22, "asymmetry": 0.0, "isotope": "67Zn", "quadrupole_coupling_size_MHz": 0.644, "highest_NQR_line_MHz": 0.193}}}, "structure": {"origin_choice": 2, "cell": {"a": 2.972, "c": 9.569}, "sites": [["Cu", "2c", 0.25, 0.25, 0.0702], ["Ag", "2c", 0.25, 0.25, 0.3948], ["Zn", "2c", 0.25, 0.25, 0.7873]], "relaxed_in": "r²SCAN", "starting_structure": "a calculated one from the Alexandria database"}, "ground_state": {"method": "r²SCAN", "program": "dft", "energy_above_hull_meV_per_atom": 24, "magnetic_order": "none"}, "notes_on_the_results": {"notes": ["In 10²¹ V/m², Vzz comes out as −0.48 (asymmetry 0.00) at Ag. That isn't given as a value, since it changes much with the k-points.", "At Cu, a coarser mesh of k-points changes the gradient by 7%.", "By Löwdin's projections, Cu's d orbitals hold 9.82 electrons, and dxy + dx²−y² − (dxz + dyz)/2 − dz² is 0.00, with z along the axis of Vzz. These counts move charge from anions to cations, so they compare only between sites with like neighbours, and to about 0.03 electron. A positive imbalance makes Vzz more positive, but uneven p orbitals, which aren't counted, often outweigh it.", "At Zn, a coarser mesh of k-points may change the gradient by up to a quarter, or by 0.04 × 10²¹ V/m² where it is small."]}, "run_times": {"this_property": ["r²SCAN single point with electric field gradients (6 atoms, 4,704 k-points): 12 s on 16 vCPUs (AMD EPYC).", "r²SCAN single point with electric field gradients (6 atoms, 2,250 k-points): 19 s on 4 vCPUs (AMD EPYC).", "r²SCAN single point (6 atoms, 1,014 k-points): 20 s on 4 vCPUs (AMD EPYC).", "Together these used 5.8 vCPU-minutes."]}}